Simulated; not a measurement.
{"formula": "Y4InN3", "space_group": "P6_3/mmc", "property": "optical response and colour of a metal", "method": {"name": "r²SCAN", "program": "dft", "known_error": "In our tests on 21 metals, its reflectance near 633 nm missed the measured one by 4 percentage points in the median, but by 19 to 28 in copper, TiN and AuAl₂, and in an earlier test by 38 in VN."}, "notes": ["The spectrum is that of independent particles, without local fields or spin–orbit coupling. The free electrons' damping isn't calculated, but taken as 0.1 eV. The transitions between bands are smeared by 0.1 eV, and their lifetimes, which would smooth peaks and dips, are left out.", "A reflectance is a flat surface's at normal incidence, and the colour is that of its mirror reflection in daylight. They and ε are means over polarisations. The film is free-standing and has that mean ε, and the sunlight is AM1.5G. The sphere is far smaller than the wavelength, and a value for a range is a mean over photon energy. The dip is the lowest clear local minimum from 390 to 750 nm, and its place is only rough.", "The lowest plasmon is taken as the first energy at which ε₁ rises through zero with an ε₂ under 2, or under 5 if that zero is sharp. The strongest peak of energy loss can lie far higher. Over 8 eV ε₁ often grazes zero, so the plasmon can be many eV wide, and another zero could have counted. Its energy hasn't been tested against measurement."], "values": {"unscreened_plasma_energy_of_free_electrons_eV": 3.63, "least_unscreened_plasma_energy_over_polarisations_eV": 0.87, "polarisation_of_plasmon_and_onset": "across c", "lowest_plasmon_eV": 12.91, "interband_onset_eV": null, "reflectance_percent": {"450 nm": 24, "550 nm": 32, "633 nm": 38, "650 nm": 39}, "permittivity_at_633_nm": {"ε1": 0.18, "ε2": 6.4}, "dip_in_reflectance": {"wavelength_nm": 430, "reflectance_percent": 23}, "interband_ε2": {"0.5 eV": 11, "0.75 eV": 9.2, "1 eV": 17, "1.25 eV": 23, "1.5 eV": 12, "2 eV": 6.2, "3 eV": 5.0, "5 eV": 5.9}, "colour_CIELAB": {"L*": 64, "a*": 3, "b*": 13, "C*": 13}, "sunlight_absorbed_by_an_opaque_piece_percent": 54, "daylight_through_a_10_nm_film_percent": 56, "width_of_hyperbolic_range_eV": 0.54, "absorption_of_a_small_sphere_in_water_um2_per_um3": {"400 to 700 nm": 24, "700 to 1350 nm": 11}, "mean_interband_ε2_from_800_to_2500_nm": 15}, "structure": {"cell": {"a": 3.494, "c": 27.04}, "sites": [["Y", "4e", 0, 0, 0.1524], ["Y", "4f", "1/3", "2/3", 0.0506], ["In", "2c", "1/3", "2/3", 0.25], ["N", "2a", 0, 0, 0], ["N", "4f", "1/3", "2/3", 0.6066]], "relaxed_in": "r²SCAN", "starting_structure": "a calculated one from the Open Quantum Materials Database"}, "ground_state": {"method": "r²SCAN", "program": "dft", "energy_above_hull_meV_per_atom": 31, "magnetic_order": "none"}, "notes_on_the_results": {"notes": ["The free electrons' plasma energy is 3.63 eV (4.4 across c and 0.9 along c). The plasmon is given for light polarised across c, where the crystal conducts best. That polarisation's ε₁ first rises through zero at 0.99 eV, but with an ε₂ of 13 that is too damped to count as a plasmon. The lowest zero that is sharp, or has little loss, is the plasmon at 12.91 eV. By axis, the lowest plasmons are: none under 8 eV (a zero at 0.99 eV is too damped) across c and 1.73 eV (a zero at 0.12 eV is too damped) along c.", "Up to 8 eV, the mean ε₂ of the transitions between bands has local peaks of 25 at 1.2 eV and 6.9 at 4.8 eV. For light polarised across c, the ε₂ of the transitions between bands is already over 1 at 0.3 eV, the lowest energy that is looked at, so no onset is given. A clear window, in which it stays under 1 just above the plasmon, is looked for only where the plasmon lies under 5 eV.", "At 633 nm, by axis, ε is −2.0 + 6.4i across c and 4.6 + 6.3i along c. Depending on the polarisation, it reflects 43% across c and 28% along c, a contrast of 15 points.", "Between 0.5 and 5 eV, a small sphere of it in water absorbs with its most prominent peak at 2.21 eV, where its cross-section for each volume is 27 μm² per μm³ and ε is −0.62 + 5.4i for the polarisation that absorbs most. By 5 eV that cross-section has risen further, to 49. The sphere's plasmon needs ε₁ near −3.5 and a small ε₂.", "From 0.3 eV, the lowest energy that is looked at, to 0.84 eV the crystal is hyperbolic: ε₁ is negative for one polarisation and positive for another, and in both larger in size than ε₂. The loss matters least at 0.56 eV, where ε is −49 + 20i across c and 25 + 9.8i along c. Its upper end is set by the negative ε₁, and just beyond it ε is −10 + 11i across c."]}, "run_times": {"this_property": ["r²SCAN single point with independent-particle optics (16 atoms, 294 k-points, 124 empty bands): 50 min on 4 vCPUs (AMD EPYC)."]}}